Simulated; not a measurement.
{"material": "Ca on InAs(110)", "family": "semiconductors under one contact", "design": {"semiconductor": "InAs", "face": "(110)", "contact": "Ca"}, "name": "Ca on InAs(110)", "semiconductor": "InAs", "semiconductor_face": "(110)", "contact": "Ca", "contact_structure": "fcc", "contact_space_group": "Fm-3m", "spin": "none, so any magnetic order is left out", "terminating_element": null, "segregated_element": null, "method": "Periodic cells of alternating semiconductor and contact, each with two interfaces and its own orientation of the contact, which takes the strain. The learned potential PET-MAD chose each cell's endings and arrangement. Our DFT code then relaxed all but the semiconductor's middle in r²SCAN (PAW, 480 eV). A barrier joins r²SCAN's Fermi level to the bulk's HSE06 band edges through the electrostatic potential in that middle, with spin–orbit coupling in the valence edge. It and the interface energy are means of the cell's two interfaces. The interface energy is against the bulk semiconductor and the strained contact, whose strain energy is the learned potential's, at the chemical potentials given, which are in the middle of any range that is left free, and against the pure element for any added atoms. That with no reservoir has each cell at the potentials that favour it least, of those that the two crystals allow. A relaxation has settled once its forces are under 0.12 eV/Å and the next step promises under 0.03 eV, or once they are under 0.35 eV/Å and two steps have gained under 0.03 eV.", "check_against_measurements": {"summary": "The calculated electron barriers were compared with 84 published values, for cleanly laid metals and a few silicides on 16 semiconductors, and their difference between two semiconductors under one contact was 0.42 eV off (root mean square), or 0.38 eV without two partly finished cases. Diamond, SiC, GaN and ZnO were then set aside, as their barriers had been 0.6 to 1.2 eV off in separate checks of changing the contact, and on the other eleven it was 0.30 eV off, against 0.58 eV for predicting none, with barriers that were 0.16 eV too low on average, and nearly 0.4 eV on ZnS, ZnTe and CdTe. The difference between two contacts on one III–V crystal was worse than predicting none, and so was that between two nitrides or other such compounds on Si or Ge. On Ge, counting a later comparison, six of the seven contacts that were calculated under 0.35 eV measure 0.49 to 0.60. The ordered alloys, InAs, GaSb, AlSb, AlP, BP, BAs, BeTe, CdSe, the polar faces of CdS, compound contacts on any of these but Si and Ge, hole barriers, interface energies and the effect of changing the face are unchecked.", "properties": {"electron barrier": {"bar": "missed, with an error in a change of 0.42 eV, against a bar of 0.40 and 1.50 for predicting no change, once two partly finished cases are counted", "least_change_taken_as_resolved": "0.45 eV"}}, "failed": {"a barrier's change between two contacts on one III–V crystal": "an error in a change of 0.22 eV, against a bar of 0.40 and 0.17 for predicting no change", "a barrier's change between two nitrides or other such compounds on Si or Ge": "an error in a change of 0.36 eV, against a bar of 0.40 and 0.26 for predicting no change"}}, "notes": ["arsenic's chemical potential is against its layers as r²SCAN relaxed them, which lie much further apart than in grey arsenic", "every interface is clean and at 0 K; the search lets the outer 3 to 4 Å of each crystal mix, which for a reactive metal can take up most or all of the contact, as that may be only 11 Å thick", "the search is short and can miss the lowest arrangement, and the barriers have no image lowering or band bending", "the k-mesh is shifted to leave out the zone's centre, so states at a band's very edge aren't sampled; a negative barrier means that the Fermi level lies in the band, and its size is rough", "VASP supplied the band edges' small steps from the k-mesh to the true extrema, and the spin–orbit shift"], "caution": "Some of these results are doubtful; see the notes after them.", "electron_barrier_eV": -0.35, "hole_barrier_eV": 0.6, "hse06_band_gap_eV": 0.25, "interface_energy_J_per_m2": -3.35, "interface_energy_with_no_reservoir_J_per_m2": -3.28, "values_are": "means over the cells", "cells_without_a_result": 0, "barrier_standard_error_eV": 0.15, "barrier_standard_error_is": "from the difference between a cell's two interfaces", "chemical_potentials_against_the_elements_eV": {"In": -0.39, "As": -0.39, "Ca": 0.0}, "cells": [{"contact_face": "(110)", "contact_strains_percent": [-5.0, -5.0], "area_angstrom2": 79.1, "formula": "As41Ca30In39", "electron_barrier_eV": -0.35, "hole_barrier_eV": 0.6, "interface_energy_J_per_m2": -3.35, "rough_electron_barriers_at_the_semiconductors_upper_and_lower_faces_from_the_field_in_its_middle_eV": [-0.51, -0.2], "k_mesh": [4, 4, 1], "largest_force_eV_per_angstrom": 0.108, "relaxation_settled": true, "thickest_mixed_layer_angstrom": 8.8, "contact_atoms": 30, "contact_atoms_over_3.6_angstrom_from_the_semiconductors": 0, "structure_from_the_learned_potential": {"lattice_angstrom": [[4.319, 6.108, 0.0], [-8.638, 6.108, 0.0], [-1.62, 5.04, 40.872]], "species": ["In", "As", "As", "Ca", "As", "As", "Ca", "Ca", "Ca", "Ca", "As", "As", "Ca", "Ca", "As", "In", "In", "In", "Ca", "Ca", "In", "As", "As", "In", "In", "As", "As", "In", "In", "As", "In", "In", "As", "In", "As", "In", "As", "In", "As", "In", "As", "In", "As", "In", "As", "In", "As", "In", "As", "In", "As", "In", "As", "In", "As", "In", "As", "In", "As", "In", "As", "In", "As", "In", "As", "In", "As", "In", "In", "As", "As", "As", "In", "In", "In", "As", "In", "As", "Ca", "Ca", "As", "As", "In", "In", "Ca", "In", "As", "Ca", "As", "Ca", "Ca", "Ca", "In", "Ca", "Ca", "As", "In", "As", "Ca", "Ca", "Ca", "Ca", "Ca", "Ca", "Ca", "Ca", "Ca", "Ca", "Ca", "Ca"], "cartesian_positions_angstrom": [[-0.977, 4.251, -20.436], [-6.026, 10.324, -17.312], [-2.088, 7.993, -17.881], [-3.084, 5.228, -16.412], [-6.07, 5.905, -16.03], [-2.208, 2.429, -15.815], [2.224, 2.66, -14.726], [3.83, 6.122, -15.048], [-2.14, 9.064, -15.086], [0.529, 7.103, -13.874], [-2.221, 6.325, -13.958], [1.94, 4.868, -13.044], [-5.133, 5.954, -13.187], [-1.006, 3.709, -12.999], [0.75, 1.179, -12.6], [-3.902, 10.579, -12.43], [-0.014, 9.184, -11.681], [-1.972, 6.774, -11.276], [2.48, 6.497, -10.668], [1.886, 2.778, -10.426], [-4.494, 5.517, -10.135], [-0.236, 4.903, -10.03], [-4.4, 10.471, -9.722], [-2.118, 9.227, -9.56], [-2.441, 3.571, -9.326], [-2.107, 1.492, -7.653], [-6.496, 7.778, -7.662], [-8.458, 6.076, -7.565], [-0.008, 6.08, -7.589], [-2.123, 7.642, -7.469], [-4.368, 6.211, -7.427], [-2.16, 9.162, -5.399], [-4.319, 4.581, -5.399], [-6.478, 9.162, -5.399], [-4.319, 10.689, -5.399], [-2.16, 3.054, -5.399], [0.0, 4.581, -5.399], [-4.319, 6.108, -3.239], [-2.16, 7.635, -3.239], [-8.638, 6.108, -3.239], [-6.478, 7.635, -3.239], [0.0, 6.108, -3.239], [-2.16, 1.527, -3.239], [-2.16, 9.162, -1.08], [-4.319, 4.581, -1.08], [-6.478, 9.162, -1.08], [-4.319, 10.689, -1.08], [-2.16, 3.054, -1.08], [0.0, 4.581, -1.08], [-4.319, 6.108, 1.08], [-2.16, 7.635, 1.08], [-8.638, 6.108, 1.08], [-6.478, 7.635, 1.08], [0.0, 6.108, 1.08], [-2.16, 1.527, 1.08], [-2.16, 9.162, 3.239], [-4.319, 4.581, 3.239], [-6.478, 9.162, 3.239], [-4.319, 10.689, 3.239], [-2.16, 3.054, 3.239], [0.0, 4.581, 3.239], [-4.319, 6.108, 5.399], [-2.16, 7.635, 5.399], [-8.638, 6.108, 5.399], [-6.478, 7.635, 5.399], [0.0, 6.108, 5.399], [-2.16, 1.527, 5.399], [-2.21, 9.349, 7.417], [-2.109, 2.979, 7.572], [0.016, 4.533, 7.59], [-4.265, 4.661, 7.653], [-4.286, 10.931, 7.748], [-6.297, 9.172, 7.549], [0.977, 1.186, 9.496], [-4.648, 6.878, 9.148], [1.939, 7.365, 9.596], [-0.454, 6.038, 9.75], [-2.371, 8.097, 9.797], [-4.152, 3.355, 10.587], [-4.08, 10.452, 10.749], [1.359, 3.459, 11.318], [-5.634, 5.883, 11.464], [-0.86, 1.611, 11.804], [-0.94, 4.641, 12.228], [-3.056, 7.144, 12.599], [-6.542, 7.822, 13.297], [-0.21, 7.693, 13.34], [2.151, 5.31, 13.385], [-4.11, 9.74, 13.812], [-5.654, 4.206, 13.77], [-2.315, 2.621, 14.713], [-7.92, 5.995, 15.834], [-3.944, 6.034, 15.75], [-0.691, 5.75, 15.363], [-5.557, 8.917, 16.229], [2.123, 5.736, 16.301], [-2.486, 4.449, 17.705], [-7.328, 7.768, 18.403], [-1.717, 8.563, 17.226], [0.725, 4.551, 18.636], [-5.296, 5.733, 18.578], [-1.628, 1.62, 18.224], [-2.031, 6.255, 20.152], [-5.85, 8.513, 20.925], [0.503, 9.186, 20.597], [-4.133, 11.932, 20.334], [-0.477, 3.549, 22.647], [-5.22, 5.608, 23.138], [1.88, 6.536, 22.652], [-1.712, 7.967, 23.235]]}, "structure_relaxed_in_r2scan": {"lattice_angstrom": [[4.319, 6.108, 0.0], [-8.638, 6.108, 0.0], [-2.376, 5.006, 40.821]], "species": ["In", "As", "As", "Ca", "As", "As", "Ca", "Ca", "Ca", "Ca", "As", "As", "Ca", "Ca", "As", "In", "In", "In", "Ca", "Ca", "In", "As", "As", "In", "In", "As", "As", "In", "In", "As", "In", "In", "As", "In", "As", "In", "As", "In", "As", "In", "As", "In", "As", "In", "As", "In", "As", "In", "As", "In", "As", "In", "As", "In", "As", "In", "As", "In", "As", "In", "As", "In", "As", "In", "As", "In", "As", "In", "In", "As", "As", "As", "In", "In", "In", "As", "In", "As", "Ca", "Ca", "As", "As", "In", "In", "Ca", "In", "As", "Ca", "As", "Ca", "Ca", "Ca", "In", "Ca", "Ca", "As", "In", "As", "Ca", "Ca", "Ca", "Ca", "Ca", "Ca", "Ca", "Ca", "Ca", "Ca", "Ca", "Ca"], "cartesian_positions_angstrom": [[-0.545, 4.313, -21.449], [-5.767, 10.207, -17.465], [-1.31, 7.561, -17.273], [-3.027, 5.032, -16.096], [-5.989, 5.763, -15.987], [-1.421, 2.521, -15.875], [1.721, 2.639, -15.042], [3.991, 5.947, -15.087], [-2.301, 9.003, -14.722], [0.506, 7.094, -14.435], [-2.236, 6.268, -13.724], [1.886, 4.884, -13.287], [-5.199, 6.048, -13.143], [-0.883, 3.733, -12.866], [0.734, 1.166, -12.594], [-3.999, 10.628, -12.352], [0.03, 9.115, -11.916], [-2.006, 6.695, -11.126], [2.291, 6.42, -10.836], [1.861, 2.645, -10.35], [-4.595, 5.368, -10.121], [-0.236, 4.841, -9.96], [-4.524, 10.446, -9.676], [-2.175, 9.213, -9.674], [-2.513, 3.483, -9.44], [-2.152, 1.507, -7.646], [-6.517, 7.749, -7.619], [-8.533, 6.082, -7.593], [-0.05, 6.102, -7.581], [-2.164, 7.673, -7.495], [-4.375, 6.2, -7.468], [-2.16, 9.162, -5.399], [-4.319, 4.581, -5.399], [-6.478, 9.162, -5.399], [-4.319, 10.689, -5.399], [-2.16, 3.054, -5.399], [0.0, 4.581, -5.399], [-4.319, 6.108, -3.239], [-2.16, 7.635, -3.239], [-8.638, 6.108, -3.239], [-6.478, 7.635, -3.239], [0.0, 6.108, -3.239], [-2.16, 1.527, -3.239], [-2.16, 9.162, -1.08], [-4.319, 4.581, -1.08], [-6.478, 9.162, -1.08], [-4.319, 10.689, -1.08], [-2.16, 3.054, -1.08], [0.0, 4.581, -1.08], [-4.319, 6.108, 1.08], [-2.16, 7.635, 1.08], [-8.638, 6.108, 1.08], [-6.478, 7.635, 1.08], [0.0, 6.108, 1.08], [-2.16, 1.527, 1.08], [-2.16, 9.162, 3.239], [-4.319, 4.581, 3.239], [-6.478, 9.162, 3.239], [-4.319, 10.689, 3.239], [-2.16, 3.054, 3.239], [0.0, 4.581, 3.239], [-4.319, 6.108, 5.399], [-2.16, 7.635, 5.399], [-8.638, 6.108, 5.399], [-6.478, 7.635, 5.399], [0.0, 6.108, 5.399], [-2.16, 1.527, 5.399], [-2.22, 9.358, 7.432], [-2.061, 2.981, 7.575], [0.047, 4.562, 7.6], [-4.237, 4.63, 7.615], [-4.293, 10.942, 7.744], [-6.284, 9.192, 7.548], [1.2, 1.29, 9.698], [-4.554, 6.849, 9.096], [1.948, 7.315, 9.516], [-0.448, 6.012, 9.838], [-2.349, 8.103, 9.813], [-4.122, 3.308, 10.543], [-3.965, 10.521, 10.781], [1.563, 3.515, 11.409], [-5.5, 5.888, 11.424], [-0.943, 1.561, 11.757], [-0.845, 4.564, 12.286], [-2.954, 7.195, 12.692], [-6.649, 7.762, 13.395], [-0.164, 7.682, 13.5], [2.4, 5.141, 13.584], [-3.8, 9.727, 14.126], [-5.398, 4.366, 13.716], [-2.16, 2.4, 14.833], [-7.84, 5.92, 16.057], [-3.847, 6.043, 15.813], [-0.622, 5.547, 15.397], [-5.419, 8.881, 16.482], [2.142, 5.665, 16.407], [-2.619, 4.159, 17.593], [-7.354, 7.702, 18.473], [-1.688, 8.643, 16.444], [0.619, 4.407, 18.65], [-5.319, 5.694, 18.566], [-1.613, 1.424, 18.465], [-2.099, 6.324, 19.821], [-5.768, 8.666, 20.693], [0.333, 9.214, 20.436], [-3.947, 11.976, 20.753], [-0.724, 3.081, 22.6], [-5.018, 5.814, 22.939], [1.288, 6.285, 22.579], [-2.441, 8.723, 22.696]]}}], "notes_on_the_results": {"notes": ["in cell 1 none of the contact's atoms is clear of the semiconductor's, so the Fermi level is the reacted layer's, which needn't be a metal", "at electron barriers under 0.11 eV the Fermi level is inside r²SCAN's own conduction band, whose electrons may hold the barrier up", "in its cell the two crystals have mixed, so the interface isn't abrupt: the barrier there is that of the mixed layer found, and not of the contact's own crystal and face, and the interface energy includes the heat of that reaction, as far as this thin cell and short search let it go", "the search could add or remove atoms at the chemical potentials given, as if from a reservoir, and the interface energy includes what that gained; had the two crystals been their only source, with pure elements left over, the same cells would give −3.28 J/m², or less if those elements reacted in turn"]}, "run_times": ["structure search with the learned potential PET-MAD, 2 runs (110 to 133 atoms): 581 to 913 s each on 16 vCPUs (AMD EPYC).", "r²SCAN relaxation in our DFT code (110 atoms): 410 s on 16 vCPUs (AMD EPYC).", "r²SCAN single point in our DFT code (110 atoms): 740 s on 16 vCPUs (AMD EPYC)."]}